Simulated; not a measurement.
{"formula": "RaNiAtO6", "space_group": "C2", "property": "refractive index and optical absorption", "method": {"name": "r²SCAN+U by independent particles, moved to HSE06's gap, without excitons, local fields, phonons or spin–orbit coupling", "program": "dft", "known_error": "We have no test on magnets, and in our tests on 54 other crystals with direct gaps over 1.2 eV, it missed the refractive index measured below the gap by 3% on average."}, "notes": ["The onsets share the error of HSE06's gap. In our tests on 44 magnetic insulators of 3d metals, HSE06 missed the measured gap, mostly an edge of absorption, by 0.7 eV on average, and was usually too wide.", "Coordinates of k are in the reciprocal axes of the conventional cell.", "The remaining notes are on the crystal's structure and ground state.", "Nearly all the compounds of At and Ra from which the hull is built are copies of like elements' compounds, so a missing competing phase is likelier than usual.", "Spin–orbit coupling, left out unless a result names it, is strong in At. In our r²SCAN tests it raised four astatides' formation energies by 0.2 eV per At atom, lowered KAtF₄'s by as much, and narrowed the astatides' gaps by up to 0.9 eV.", "In our tests on oxides, the gap in r²SCAN with a U missed measured ones by 0.5 eV on average, and was about as often too wide as too narrow.", "r²SCAN+U can choose the wrong magnetic order, or give one to a crystal that really has none."], "caution": "Some of these results are doubtful; see the notes after them.", "structure": {"cell": {"a": 5.35, "b": 8.942, "c": 6.034, "beta": 91.74}, "sites": [["Ra", "2a", 0, 0, 0], ["Ni", "2b", 0, 0.6759, 0.5], ["At", "2b", 0, 0.3401, 0.5], ["O", "4c", 0.1185, 0.5197, 0.6811], ["O", "4c", 0.1868, 0.8191, 0.6757], ["O", "4c", 0.1879, 0.2067, 0.7041]], "relaxed_in": "r²SCAN+U (U = 2.4 eV on Ni)", "starting_structure": "a guess, made by putting other elements into another crystal's structure, with its cell estimated from like compounds, by learned potentials and a fit to DFT's volumes"}, "values": {"refractive_index_at_long_wavelengths": 2.12, "electronic_permittivity": 4.51, "refractive_index_at_589_nm": 2.41, "refractive_index_at_589_nm_by_polarisation": {"at 6° from c": 2.14, "along b": 2.45, "nearly perpendicular to the bc plane": 2.62}, "birefringence_at_long_wavelengths": 0.22, "birefringence_at_589_nm": 0.477, "abbe_number": null, "onset_of_direct_absorption_at_1_per_μm_eV": 2.12, "onset_above_band_gap_eV": 0.01, "onset_of_direct_absorption_at_10_per_μm_eV": 3.13, "direct_absorption_at_589_nm_per_μm": 0, "efficiency_of_an_ideal_solar_cell_0.5_μm_thick_by_direct_absorption_percent": 17.6}, "ground_state": {"method": "r²SCAN+U", "program": "dft", "energy_above_hull_meV_per_atom": 69, "magnetic_order": "ferromagnetic", "kind_of_order_is_decided_in_this_method": false}, "notes_on_the_results": {"notes": ["Every transition is moved up by 1.14 eV, which makes the least direct gap 2.12 eV, as in HSE06. That is also its band gap.", "The transition across r²SCAN+U's least direct gap, at the zone-boundary point k = (0, 1, 0.5), is weak: its Kane energy 2|p|²/m is 0.12 eV, as a mean over polarisations. The first transition at that point whose mean Kane energy is 1 eV or more lies 2.89 eV higher.", "Some polarisation reaches 1 per μm at 2.12 eV, and at 2.30 eV all of them do, a spread of 0.19 eV. The first polarisation lies along a and the last perpendicular to the ab plane, 88° apart.", "Up to 9 eV, the mean ε₂, smoothed by 0.1 eV, has 5 peaks, of which the lowest in energy and the most prominent are 1.2 at 2.4 eV, 3.8 at 3.6 eV, 4.4 at 5.2 eV and 6.1 at 8.7 eV.", "The mean index doesn't rise from 656 nm to 486, where it is 2.27 and 2.11, so it has no Abbe number.", "Sunlight (AM1.5G) offers 12.1 mA/cm² above the band gap of 2.12 eV, of which a film 500 nm thick on a mirror, with no reflection at its front, absorbs 10.6. With only the radiative loss of a perfect absorber with that gap, a film's efficiency would be 17.6%. That is as uncertain as the absorption near the edge.", "The shift exceeds the gap that it corrects, so the strength of the absorption near the edge is uncertain. Where that absorption is strong, the index is uncertain too, even at long wavelengths. In a magnet one shift for all transitions is crude, and those within an ion's own shell, which colour many such crystals, are missing. If p, d or f levels of At form a band edge, spin–orbit coupling mixes them, which can brighten a weak or forbidden transition, though not one that parity forbids, and can shrink the spread between polarisations.", "The remaining notes are on the crystal's structure and ground state.", "The crystal's relaxation began in space group P312 with 9 atoms in the primitive cell, and didn't keep that symmetry.", "The magnetic order is undecided, since the lowest states are too close to rank with confidence.", "The gap depends on the order: in r²SCAN+U and on the same k-points, another state, with opposed spins and no net moment, has a gap that is 0.10 eV wider."]}, "run_times": {"this_property": ["HSE06 single point with band energies (9 atoms, 48 k-points, bands at 3 k-points, spin-polarised): 39 s on 16 vCPUs (Intel Xeon).", "r²SCAN+U single point with independent-particle optics, 2 runs (9 atoms, 384 k-points, spin-polarised): 87 s (1 k-point for the optics, 23 empty bands) and 6.2 min (41 empty bands, k·p interpolation between the k-points) on 16 vCPUs (Intel Xeon).", "Together these used 2.2 vCPU-hours."]}}